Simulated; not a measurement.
{"material": "amorphous Ti₀.₉Sc₀.₁O₁.₉₅ on monolayer WSe₂", "family": "amorphous insulators on monolayer channels", "design": {"channel": "WSe2", "host": "Ti", "guest": "Sc", "share": 0.1, "nitrogen": 0}, "what": "one cell of amorphous Ti₀.₉Sc₀.₁O₁.₉₅", "formula": "Sc4Ti32O70", "method": "Quenched from the melt with the learned potential PET-MAD, which also gave the vibrations, and relaxed with its cell in r²SCAN (our DFT code). The gap with vibrations is from one snapshot, so its difference from the gap at rest is noisy. A gap is at Γ. It passes over one filled level for every 20 anions, and up to as many empty ones that are spread over fewer than ten atoms. The number of empty levels that are passed over is 1 in r²SCAN, 1 in HSE06, and in dielectric-dependent PBE0 1 at rest and 4 in the snapshot. So those four gaps may not all end on the same level. With 1 empty level passed over in each, and the same filled ones, the gaps would be 3.37, 4.57, 5.10 and 4.59 eV. Our DFT code is version 0.2.0, and VASP is version 6.6.1, in our patched build r10. PET-MAD gives forces in two ways, as the gradient of its energy and by a quicker direct prediction, which needn't agree with it. This cell was quenched with the gradient, and the glasses in the method's own check against measurements with the direct forces. The optical permittivity is from r²SCAN in VASP.", "check_against_measurements": {"summary": "This method failed its check, against 20 barriers for holes by photoemission on MoS₂ and WS₂ of one or more layers. A change of insulator was 1.31 eV off (root mean square), where 0.5 was allowed and predicting no change gives 1.28. The values were 1.0 eV off, and the worst, one each of TiO₂ and ZnO, 2.5 eV. Three changes of channel on silica were 0.95 eV off, against 0.57. Six conduction edges by internal photoemission were from 0.4 eV too low to 1.4 eV too high. These figures are from before hydrogen was tethered to the anions in the melt. The channel's gap, which the barrier for electrons subtracts, is unchecked, as are the density, the permittivity and the bonds.", "properties": {}}, "caveats": ["By our own rule, a cell is partly crystallised if its cations' strongest Bragg peak is over half a perfect crystal's. Glassy ones have 0.15 to 0.4 of it, and some lie between.", "The hybrid's gaps of these glasses can miss those of real films by about 2 eV either way. Silica's is 9.9 eV against a measured 8.9 (Afanas'ev and Stesmans, 2000)."], "quench_ps": 14.1, "partly_crystallised": false, "density_g_cm3": 3.372, "optical_permittivity_zz": 4.439, "gap_ev": {"r2scan": 3.372, "hse06": 4.574, "dielectric_dependent_pbe0": 5.103, "dielectric_dependent_pbe0_with_vibrations": 4.923}, "cations": {"Sc": {"anions_around": 6.0, "median_bond_angstrom": 2.087}, "Ti": {"anions_around": 5.438, "median_bond_angstrom": 1.93}}, "largest_force_left_ev_angstrom": 0.512, "structure_from_learned_potential": {"lattice_angstrom": [[11.279, 0.0, 0.0], [0.0, 11.279, 0.0], [0.0, 0.0, 11.279]], "sites_fractional": [["Ti", 0.1488, 0.5728, 0.5774], ["Ti", 0.5994, 0.2558, 0.6269], ["Sc", 0.9119, 0.1412, 0.0067], ["O", 0.7143, 0.3231, 0.5236], ["O", 0.5012, 0.3991, 0.5116], ["Ti", 0.1472, 0.9764, 0.4321], ["O", 0.9104, 0.2611, 0.8836], ["Ti", 0.1437, 0.792, 0.1931], ["O", 0.1107, 0.4025, 0.9079], ["O", 0.8107, 0.2371, 0.134], ["O", 0.8991, 0.0289, 0.71], ["O", 0.8327, 0.6966, 0.6602], ["O", 0.4503, 0.7246, 0.0295], ["Ti", 0.7157, 0.6065, 0.274], ["O", 0.1082, 0.2204, 0.7192], ["O", 0.212, 0.4372, 0.6853], ["O", 0.4856, 0.8342, 0.6224], ["O", 0.4286, 0.5524, 0.7177], ["O", 0.9289, 0.8492, 0.5376], ["Ti", 0.3704, 0.4429, 0.6152], ["O", 0.9264, 0.8078, 0.8183], ["Ti", 0.9197, 0.6605, 0.097], ["O", 0.0278, 0.557, 0.7169], ["O", 0.1125, 0.6296, 0.1813], ["O", 0.6973, 0.902, 0.6017], ["Ti", 0.9133, 0.6309, 0.7997], ["Ti", 0.4986, 0.696, 0.7317], ["Ti", 0.076, 0.3776, 0.7508], ["O", 0.8053, 0.5135, 0.8404], ["Sc", 0.0386, 0.5144, 0.3195], ["Ti", 0.395, 0.8825, 0.3294], ["O", 0.4384, 0.0223, 0.2575], ["O", 0.4318, 0.4906, 0.2409], ["O", 0.2867, 0.2036, 0.1506], ["O", 0.6331, 0.8953, 0.0486], ["O", 0.5991, 0.642, 0.5918], ["Ti", 0.6189, 0.7423, 0.0336], ["O", 0.0609, 0.2203, 0.0747], ["O", 0.2503, 0.6353, 0.9818], ["Ti", 0.8873, 0.6916, 0.5031], ["Ti", 0.5358, 0.9871, 0.6824], ["O", 0.2954, 0.9177, 0.4543], ["O", 0.9026, 0.3843, 0.3319], ["O", 0.6069, 0.6675, 0.8547], ["Ti", 0.8592, 0.3858, 0.1782], ["Ti", 0.1339, 0.5367, 0.0196], ["O", 0.3729, 0.7718, 0.7998], ["Ti", 0.9106, 0.3541, 0.5057], ["O", 0.36, 0.0192, 0.6912], ["O", 0.5127, 0.1525, 0.0507], ["Ti", 0.364, 0.1614, 0.7746], ["O", 0.6144, 0.6898, 0.1899], ["O", 0.5746, 0.2789, 0.2205], ["O", 0.8235, 0.5206, 0.5173], ["O", 0.685, 0.3493, 0.9391], ["Ti", 0.1929, 0.2789, 0.0173], ["Ti", 0.659, 0.2404, 0.057], ["O", 0.0365, 0.6386, 0.4568], ["O", 0.5272, 0.8182, 0.3878], ["O", 0.4121, 0.9495, 0.9635], ["O", 0.0094, 0.6382, 0.9466], ["O", 0.9954, 0.0004, 0.9515], ["O", 0.1173, 0.9931, 0.5943], ["Ti", 0.8015, 0.3307, 0.7987], ["O", 0.7287, 0.4729, 0.1705], ["Ti", 0.2276, 0.2512, 0.3006], ["Ti", 0.014, 0.1151, 0.6383], ["O", 0.3862, 0.2647, 0.3428], ["O", 0.6318, 0.4267, 0.7138], ["O", 0.9834, 0.8087, 0.1014], ["O", 0.3036, 0.7852, 0.2437], ["O", 0.5023, 0.4815, 0.9635], ["Ti", 0.6675, 0.4857, 0.541], ["O", 0.7143, 0.2139, 0.7294], ["Ti", 0.4432, 0.1685, 0.1987], ["Sc", 0.3913, 0.5532, 0.075], ["O", 0.1912, 0.8592, 0.0529], ["Ti", 0.6236, 0.4961, 0.8644], ["O", 0.4117, 0.2849, 0.6806], ["Ti", 0.6208, 0.7864, 0.5128], ["O", 0.7459, 0.7223, 0.4177], ["O", 0.1971, 0.7145, 0.6169], ["O", 0.1551, 0.3843, 0.2945], ["Ti", 0.5692, 0.0109, 0.9472], ["O", 0.5132, 0.1195, 0.8131], ["O", 0.2879, 0.5225, 0.5017], ["Ti", 0.0444, 0.8578, 0.9373], ["O", 0.2485, 0.4285, 0.0761], ["O", 0.9747, 0.4776, 0.111], ["O", 0.6125, 0.9261, 0.8145], ["O", 0.1779, 0.8662, 0.8384], ["O", 0.0883, 0.8813, 0.3171], ["O", 0.5649, 0.1077, 0.5757], ["O", 0.161, 0.1234, 0.3749], ["Sc", 0.2568, 0.8661, 0.6807], ["O", 0.6302, 0.5086, 0.3771], ["O", 0.8817, 0.6312, 0.2609], ["Ti", 0.5059, 0.3937, 0.3299], ["O", 0.9521, 0.1922, 0.5139], ["O", 0.915, 0.3587, 0.6799], ["O", 0.7793, 0.6812, 0.0286], ["Ti", 0.8513, 0.8784, 0.6742], ["O", 0.2748, 0.2009, 0.9019], ["O", 0.0496, 0.4255, 0.5026], ["Ti", 0.3251, 0.8174, 0.9545], ["O", 0.7164, 0.1099, 0.9814]]}, "structure_after_r2scan": {"lattice_angstrom": [[11.046, 0.211, -0.29], [0.211, 11.39, 0.017], [-0.29, 0.017, 11.095]], "sites_fractional": [["Ti", 0.1503, 0.5773, 0.5926], ["Ti", 0.6399, 0.2391, 0.6427], ["Sc", 0.9077, 0.1467, 0.043], ["O", 0.7267, 0.3087, 0.5241], ["O", 0.4904, 0.3929, 0.5075], ["Ti", 0.1564, 0.9927, 0.4011], ["O", 0.8768, 0.3061, 0.9723], ["Ti", 0.1516, 0.7966, 0.1705], ["O", 0.1127, 0.3721, 0.9069], ["O", 0.7995, 0.2287, 0.1724], ["O", 0.9077, 0.0223, 0.7078], ["O", 0.7756, 0.7139, 0.6838], ["O", 0.4412, 0.7689, 0.0158], ["Ti", 0.7195, 0.5944, 0.272], ["O", 0.1212, 0.2005, 0.708], ["O", 0.2148, 0.469, 0.7193], ["O", 0.4995, 0.8278, 0.622], ["O", 0.4474, 0.5305, 0.7546], ["O", 0.9226, 0.8254, 0.571], ["Ti", 0.3705, 0.4319, 0.6347], ["O", 0.9239, 0.8134, 0.8304], ["Ti", 0.9294, 0.6667, 0.0844], ["O", 0.9852, 0.607, 0.6988], ["O", 0.1134, 0.6439, 0.186], ["O", 0.6936, 0.9086, 0.5679], ["Ti", 0.879, 0.6455, 0.8143], ["Ti", 0.4835, 0.6913, 0.7203], ["Ti", 0.0902, 0.3568, 0.7284], ["O", 0.7681, 0.5164, 0.8444], ["Sc", 0.0409, 0.5347, 0.3098], ["Ti", 0.4051, 0.8736, 0.3214], ["O", 0.4555, 0.0094, 0.2594], ["O", 0.4097, 0.5055, 0.2565], ["O", 0.2858, 0.1539, 0.1297], ["O", 0.639, 0.8896, 0.0201], ["O", 0.5749, 0.6201, 0.5848], ["Ti", 0.6182, 0.736, 0.0141], ["O", 0.0575, 0.2218, 0.1267], ["O", 0.2597, 0.5834, 0.0094], ["Ti", 0.8908, 0.6732, 0.5509], ["Ti", 0.5525, 0.9898, 0.6593], ["O", 0.3036, 0.9155, 0.4427], ["O", 0.9059, 0.4029, 0.3449], ["O", 0.5954, 0.6877, 0.8411], ["Ti", 0.8742, 0.3739, 0.1789], ["Ti", 0.1315, 0.4976, 0.0193], ["O", 0.3572, 0.7749, 0.7829], ["Ti", 0.9011, 0.3581, 0.5103], ["O", 0.3717, 0.0185, 0.6689], ["O", 0.526, 0.1426, 0.0516], ["Ti", 0.3705, 0.1448, 0.7741], ["O", 0.6124, 0.6804, 0.179], ["O", 0.5605, 0.2888, 0.2115], ["O", 0.8151, 0.5035, 0.5543], ["O", 0.6353, 0.3478, 0.9391], ["Ti", 0.1815, 0.2451, 0.0128], ["Ti", 0.6503, 0.2482, 0.0729], ["O", 0.0261, 0.6207, 0.4661], ["O", 0.534, 0.7946, 0.3835], ["O", 0.4283, 0.985, 0.9076], ["O", 0.0036, 0.6019, 0.9433], ["O", 0.0136, 0.0377, 0.9522], ["O", 0.1101, 0.9881, 0.5587], ["Ti", 0.7981, 0.344, 0.8313], ["O", 0.7438, 0.4661, 0.1605], ["Ti", 0.2014, 0.2688, 0.2603], ["Ti", 0.0141, 0.1045, 0.628], ["O", 0.37, 0.2643, 0.3139], ["O", 0.6285, 0.396, 0.7081], ["O", 0.9952, 0.8114, 0.0699], ["O", 0.3213, 0.7706, 0.2232], ["O", 0.5356, 0.5523, 0.0049], ["Ti", 0.6518, 0.4734, 0.5426], ["O", 0.7576, 0.2056, 0.7519], ["Ti", 0.4372, 0.1562, 0.1949], ["Sc", 0.4048, 0.6202, 0.1167], ["O", 0.2027, 0.8629, 0.0266], ["Ti", 0.5939, 0.5, 0.8685], ["O", 0.3662, 0.2785, 0.6799], ["Ti", 0.6303, 0.7678, 0.5177], ["O", 0.7535, 0.6899, 0.4312], ["O", 0.2032, 0.7193, 0.6063], ["O", 0.1485, 0.3925, 0.3305], ["Ti", 0.6061, 0.0237, 0.9277], ["O", 0.5388, 0.1311, 0.7865], ["O", 0.2835, 0.5152, 0.5176], ["Ti", 0.0542, 0.8937, 0.9176], ["O", 0.229, 0.3705, 0.1054], ["O", 0.994, 0.4753, 0.129], ["O", 0.669, 0.9477, 0.7877], ["O", 0.1758, 0.9115, 0.8093], ["O", 0.0973, 0.8983, 0.2824], ["O", 0.5769, 0.1097, 0.5607], ["O", 0.165, 0.1368, 0.354], ["Sc", 0.2548, 0.878, 0.648], ["O", 0.6342, 0.4876, 0.3691], ["O", 0.8765, 0.6406, 0.2414], ["Ti", 0.4869, 0.3914, 0.3305], ["O", 0.9401, 0.1952, 0.5148], ["O", 0.9234, 0.3552, 0.729], ["O", 0.7876, 0.6903, 0.9979], ["Ti", 0.8263, 0.8862, 0.6919], ["O", 0.2766, 0.1853, 0.8963], ["O", 0.053, 0.4061, 0.5638], ["Ti", 0.3352, 0.8637, 0.9213], ["O", 0.7316, 0.1127, 0.9882]]}, "run_times": ["r²SCAN and HSE06 on the channel in our DFT code, 2 runs (3 to 12 atoms): 24 to 45 s each on 16 vCPUs (AMD EPYC, Intel Xeon).", "melt and quench of the film with PET-MAD, 16 runs (136 atoms): 1,655 to 2,268 s each on 4 vCPUs (AMD EPYC).", "relaxation of the sheet on the film with PET-MAD and D3, 16 runs (172 atoms): 374 to 688 s each on 4 vCPUs (AMD EPYC, Intel Xeon).", "r²SCAN+rVV10 relaxation of the stack in our DFT code, 16 runs (172 atoms): 77 to 213 s each on 16 vCPUs (AMD EPYC, Intel Xeon).", "melt, quench and vibrations of the glass with PET-MAD, on its energy's gradient, 6 runs (106 atoms): 3,785 to 3,989 s each on 4 vCPUs (AMD EPYC).", "r²SCAN relaxation of the glass in our DFT code, 6 runs (106 atoms): 157 to 917 s each on 16 vCPUs (AMD EPYC, Intel Xeon).", "levels of the glass in our DFT code, once with HSE06 and twice with dielectric-dependent PBE0, 6 runs (106 atoms): 268 to 999 s each on 16 vCPUs (AMD EPYC, Intel Xeon)."]}